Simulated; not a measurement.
{"series": "Loss of H from TaH3Z (Z doubly bound) as a radical, in the gas", "what_changes": "the ligand Z, which stays", "about": "These values are gathered from the members' own records, and the series may have further members that aren't given here. A pair of members is compared in the methods that have both. The methods disagree on it if two put it in opposite orders, each by more than any stated margin, and it's otherwise too close to tell if one is within that margin. Signs are counted likewise. A percentage is null where the mean size is within the margin. Agreement between methods doesn't show that they're right.", "quantities": [{"quantity": "the reaction's enthalpy at 298 K, in kJ/mol", "methods_and_checks": ["Single points, in Gaussian bases, on PBE0-D3(BJ) structures, with shared vibrational and spin–orbit terms. CCSD(T) is in a triple-zeta basis, with MP2's correction to quadruple zeta. A member may never have been made. The check that follows covers only the members that are marked as within it. On 30 measured transition metals' bond enthalpies (nearly all to F, Cl or methyl, and none of them to Zr or Hf), ωB97M-V is off by a mean of 18 kJ/mol (4.8%), and passes the marks that were set beforehand."], "members": [{"member": "Ta(NEt)H3 (Z = NEt, ethylimido)", "ωB97M-V": 335.9, "PBE0-D3(BJ)": 323.5, "r²SCAN-D4": 327.0, "ωB97M(2)": 337.7, "CCSD(T)": 337.7}, {"member": "Ta(NtBu)H3 (Z = NtBu, tert-butylimido)", "ωB97M-V": 336.2, "PBE0-D3(BJ)": 324.0, "r²SCAN-D4": 327.1, "ωB97M(2)": 338.0, "CCSD(T)": 338.0}], "agreement": {"margin": 4.0, "all methods": {"on_each_member's_sign": {"agree": 2, "disagree": 0}, "on_each_pair's_order": {"agree": 0, "disagree": 0, "too_close_to_tell": 1}}, "PBE0-D3(BJ) against ωB97M-V": {"on_each_member's_sign": {"agree": 2, "disagree": 0}, "on_each_pair's_order": {"agree": 0, "disagree": 0, "too_close_to_tell": 1}, "mean_difference": -12.3, "mean_absolute_difference_as_percent_of_the_mean_size": 3.7, "mean_absolute_difference_in_changes_between_members_as_percent_of_their_mean_size": null}, "r²SCAN-D4 against ωB97M-V": {"on_each_member's_sign": {"agree": 2, "disagree": 0}, "on_each_pair's_order": {"agree": 0, "disagree": 0, "too_close_to_tell": 1}, "mean_difference": -9.0, "mean_absolute_difference_as_percent_of_the_mean_size": 2.7, "mean_absolute_difference_in_changes_between_members_as_percent_of_their_mean_size": null}, "ωB97M(2) against ωB97M-V": {"on_each_member's_sign": {"agree": 2, "disagree": 0}, "on_each_pair's_order": {"agree": 0, "disagree": 0, "too_close_to_tell": 1}, "mean_difference": 1.8, "mean_absolute_difference_as_percent_of_the_mean_size": 0.5, "mean_absolute_difference_in_changes_between_members_as_percent_of_their_mean_size": null}, "CCSD(T) against ωB97M-V": {"on_each_member's_sign": {"agree": 2, "disagree": 0}, "on_each_pair's_order": {"agree": 0, "disagree": 0, "too_close_to_tell": 1}, "mean_difference": 1.8, "mean_absolute_difference_as_percent_of_the_mean_size": 0.5, "mean_absolute_difference_in_changes_between_members_as_percent_of_their_mean_size": null}}}, {"quantity": "the length of the bond that breaks, in Å", "methods_and_checks": ["Relaxed in PBE0-D3(BJ), in the DFT code. On 33 measured gas-phase bond lengths, PBE0-D3(BJ) is off by a mean of 0.009 Å (0.5%), and passes the marks that were set beforehand."], "members": [{"member": "Ta(NEt)H3 (Z = NEt, ethylimido)", "PBE0-D3(BJ)": 1.781}, {"member": "Ta(NtBu)H3 (Z = NtBu, tert-butylimido)", "PBE0-D3(BJ)": 1.781}]}]}